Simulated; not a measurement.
{"formula": "C8H16CuF6N4O4V", "space_group": "P2/c", "property": "phonon spectrum", "method": {"name": "harmonic phonons by finite displacements in r²SCAN+rVV10", "program": "Our DFT code for the forces and phonopy 4.13 for the interpolation, with our own scripts for the force constants and sums", "known_error": "In our tests of r²SCAN, 11 of 136 crystals with a measured structure had an imaginary mode, and in 7 crystals whose lowest mode was at 20i to 73i cm⁻¹, VASP's lay within 9 cm⁻¹ of it."}, "notes": ["The force constants are from frozen waves at 8 distinct wavevectors, on a superlattice that is at least 16 Å across.", "The LO–TO splitting is from Born charges and ε∞ found by perturbation theory in our DFT code with PBEsol+U, on the crystal as relaxed in PBEsol+U, with a U of 7 eV on Cu and 2.4 eV on V, so the longitudinal modes and the highest frequency are less sure than the rest.", "The optical frequencies at Γ are without the shift of the longitudinal modes.", "The zone's boundary is listed only where a wave doubles the cell.", "The dispersion's lines are in the reciprocal axes of the conventional cell, and run from Γ up to the wave that doubles the primitive cell. A point with * is interpolated, which is least sure for the lowest branches, and can make a real mode imaginary. At ζ = 0 the longitudinal modes have their shift for that direction. Only the lowest and the highest modes are listed, and … stands for the rest.", "A negative frequency is an imaginary one.", "Wavevectors q are in the reciprocal axes of the conventional cell.", "The remaining notes are on the crystal's structure and ground state.", "Without a U, the gap in r²SCAN+rVV10 of a compound with moments on an open d shell can be several times too narrow.", "r²SCAN+rVV10 can choose the wrong magnetic order, or give one to a crystal that really has none."], "caution": "Some of these results are doubtful; see the notes after them.", "structure": {"cell": {"a": 8.31, "b": 9.718, "c": 9.62, "beta": 91.9}, "sites": [["N", "4g", 0.0016, 0.1007, 0.1016], ["N", "4g", 0.0036, 0.3974, 0.1002], ["H", "4g", 0.1626, 0.2955, 0.5305], ["H", "4g", 0.1694, 0.4773, 0.7081], ["H", "4g", 0.1851, 0.0084, 0.8116], ["H", "4g", 0.1877, 0.19, 0.9941], ["H", "4g", 0.371, 0.0689, 0.666], ["H", "4g", 0.3717, 0.3512, 0.9502], ["H", "4g", 0.3766, 0.1671, 0.545], ["H", "4g", 0.3803, 0.4709, 0.8478], ["Cu", "2e", 0, 0.2503, 0.25], ["V", "2f", 0.5, 0.2344, 0.25], ["C", "4g", 0.0893, 0.3865, 0.5152], ["C", "4g", 0.0931, 0.4891, 0.6155], ["C", "4g", 0.1014, 0.0047, 0.8952], ["C", "4g", 0.1029, 0.1058, 0.9968], ["O", "4g", 0.3024, 0.131, 0.6115], ["O", "4g", 0.3041, 0.4117, 0.8936], ["F", "2f", 0.5, 0.0423, 0.25], ["F", "2f", 0.5, 0.425, 0.25], ["F", "4g", 0.2786, 0.2359, 0.266], ["F", "4g", 0.4679, 0.2304, 0.0614]], "relaxed_in": "r²SCAN+rVV10", "starting_structure": "a measured one from the Crystallography Open Database"}, "values": {"has_imaginary_modes": true, "most_imaginary_frequency_cm-1": -36, "most_imaginary_at": "Γ", "highest_frequency_cm-1": 3730, "optical_frequencies_at_gamma_cm-1": [-36, -13, 31, 41, 42, 44, 46, 49, 58, 60, 62, 65, 66, 67, 75, 76, 82, 86, 87, 94, 106, 114, 122, 125, 127, 127, 130, 137, 142, 145, 145, 151, 151, 154, 155, 169, 171, 176, 178, 181, 182, 185, 188, 188, 188, 190, 190, 192, 199, 202, 206, 207, 209, 216, 219, 222, 222, 231, 231, 232, 236, 242, 246, 261, 263, 264, 267, 268, 275, 277, 283, 284, 290, 293, 295, 302, 306, 307, 309, 321, 322, 327, 330, 337, 349, 358, 373, 382, 392, 409, 417, 423, 431, 432, 448, 471, 476, 482, 483, 483, 488, 489, 491, 492, 494, 495, 502, 506, 516, 538, 545, 552, 553, 564, 572, 575, 590, 595, 596, 604, 605, 615, 624, 655, 655, 663, 684, 685, 690, 708, 710, 711, 711, 759, 760, 764, 766, 804, 807, 853, 855, 894, 894, 929, 933, 977, 980, 987, 987, 1018, 1020, 1022, 1023, 1052, 1058, 1059, 1063, 1070, 1079, 1079, 1085, 1123, 1123, 1133, 1133, 1137, 1142, 1144, 1149, 1253, 1253, 1255, 1259, 1259, 1259, 1265, 1266, 1370, 1370, 1373, 1373, 1442, 1442, 1446, 1447, 1521, 1522, 1529, 1531, 1554, 1555, 1556, 1556, 1639, 1639, 1639, 1643, 1672, 1673, 1682, 1684, 1692, 1696, 1697, 1702, 3196, 3196, 3197, 3197, 3211, 3211, 3215, 3215, 3219, 3219, 3219, 3219, 3230, 3231, 3233, 3233, 3590, 3592, 3597, 3598, 3616, 3617, 3628, 3633, 3674, 3674, 3678, 3680, 3701, 3702, 3703, 3727], "highest_longitudinal_frequency_at_gamma_cm-1": 3730, "frequencies_at_zone_boundary_cm-1": {"q = (0, 1/2, 0)": [-25, -21, 20, 27, 35, 40, 48, 50, 53, 54, 56, 58, 61, 66, 66, 71, 74, 75, 77, 86, 89, 92, 99, 106, 111, 115, 117, 119, 133, 133, 137, 138, 141, 141, 141, 143, 147, 150, 154, 155, 163, 165, 180, 180, 183, 186, 189, 190, 191, 195, 204, 207, 211, 211, 211, 218, 223, 225, 229, 231, 231, 235, 238, 241, 248, 249, 254, 260, 262, 268, 270, 270, 277, 277, 281, 281, 290, 292, 302, 304, 310, 312, 320, 323, 326, 327, 340, 353, 354, 370, 384, 391, 409, 412, 430, 430, 439, 442, 476, 479, 482, 483, 486, 488, 490, 490, 491, 492, 496, 497, 509, 524, 539, 542, 553, 553, 562, 572, 578, 587, 598, 604, 609, 619, 620, 633, 655, 663, 671, 678, 685, 689, 708, 710, 710, 710, 759, 760, 764, 766, 804, 808, 854, 855, 894, 894, 929, 933, 977, 980, 987, 987, 1018, 1020, 1022, 1023, 1053, 1054, 1060, 1060, 1075, 1078, 1081, 1083, 1123, 1123, 1133, 1134, 1138, 1143, 1143, 1148, 1252, 1255, 1256, 1257, 1261, 1262, 1263, 1265, 1370, 1370, 1373, 1373, 1443, 1444, 1445, 1446, 1521, 1521, 1529, 1531, 1554, 1555, 1556, 1556, 1639, 1639, 1641, 1641, 1672, 1673, 1682, 1684, 1692, 1696, 1697, 1702, 3196, 3196, 3197, 3197, 3211, 3212, 3215, 3215, 3219, 3219, 3219, 3219, 3230, 3231, 3233, 3233, 3591, 3592, 3597, 3598, 3622, 3624, 3626, 3627, 3674, 3674, 3678, 3691, 3702, 3702, 3709, 3724], "q = (0, 1/2, 1/2)": [-14, -14, 5, 5, 34, 34, 43, 43, 56, 56, 62, 62, 64, 64, 67, 67, 70, 70, 73, 73, 88, 88, 94, 94, 115, 115, 118, 118, 122, 122, 138, 138, 140, 140, 147, 147, 154, 154, 166, 166, 176, 176, 182, 182, 183, 183, 193, 193, 201, 201, 209, 209, 212, 212, 216, 216, 219, 219, 220, 220, 231, 231, 239, 239, 243, 243, 255, 255, 260, 260, 263, 263, 274, 274, 285, 285, 298, 298, 304, 304, 308, 308, 322, 322, 327, 327, 347, 347, 362, 362, 393, 393, 405, 405, 430, 430, 441, 441, 477, 477, 484, 484, 487, 487, 488, 488, 495, 495, 500, 500, 507, 507, 540, 540, 559, 559, 562, 562, 582, 582, 593, 593, 615, 615, 627, 627, 667, 667, 677, 677, 685, 685, 708, 708, 709, 709, 759, 759, 765, 765, 806, 806, 855, 855, 895, 895, 931, 931, 978, 978, 987, 987, 1019, 1019, 1022, 1022, 1055, 1055, 1058, 1058, 1078, 1078, 1081, 1081, 1123, 1123, 1134, 1134, 1140, 1140, 1146, 1146, 1255, 1255, 1258, 1258, 1260, 1260, 1263, 1263, 1370, 1370, 1373, 1373, 1442, 1442, 1446, 1446, 1521, 1521, 1530, 1530, 1555, 1555, 1556, 1556, 1640, 1640, 1640, 1640, 1672, 1672, 1683, 1683, 1694, 1694, 1700, 1700, 3196, 3196, 3197, 3197, 3211, 3211, 3215, 3215, 3219, 3219, 3219, 3219, 3230, 3230, 3233, 3233, 3592, 3592, 3598, 3598, 3622, 3622, 3626, 3626, 3674, 3674, 3682, 3682, 3705, 3705, 3716, 3716], "q = (1/2, 0, 0)": [-12, -10, 24, 37, 40, 42, 45, 46, 48, 53, 53, 56, 61, 63, 66, 68, 70, 75, 76, 83, 84, 90, 90, 94, 111, 116, 124, 128, 130, 131, 133, 135, 140, 140, 144, 148, 160, 162, 171, 174, 175, 175, 177, 178, 184, 186, 187, 188, 192, 192, 192, 198, 204, 205, 211, 212, 213, 218, 220, 224, 225, 227, 229, 230, 230, 242, 255, 261, 264, 272, 275, 278, 284, 285, 288, 291, 295, 297, 300, 306, 308, 310, 321, 325, 326, 334, 340, 348, 358, 372, 385, 386, 409, 410, 428, 432, 434, 447, 470, 480, 481, 482, 489, 490, 490, 492, 492, 492, 497, 503, 509, 512, 535, 544, 555, 559, 570, 582, 589, 591, 594, 596, 604, 614, 620, 627, 650, 655, 668, 683, 685, 690, 708, 710, 710, 711, 759, 760, 764, 766, 805, 808, 853, 856, 893, 894, 929, 933, 977, 981, 986, 987, 1018, 1020, 1022, 1023, 1052, 1058, 1059, 1063, 1070, 1079, 1079, 1084, 1123, 1123, 1133, 1133, 1137, 1142, 1144, 1149, 1253, 1255, 1255, 1259, 1260, 1260, 1265, 1266, 1370, 1370, 1373, 1373, 1442, 1443, 1445, 1449, 1521, 1521, 1529, 1531, 1554, 1555, 1556, 1557, 1639, 1639, 1640, 1643, 1673, 1674, 1682, 1683, 1692, 1697, 1701, 1703, 3196, 3196, 3197, 3197, 3211, 3212, 3215, 3215, 3219, 3219, 3219, 3219, 3230, 3231, 3233, 3234, 3591, 3593, 3598, 3607, 3616, 3619, 3628, 3633, 3674, 3678, 3678, 3680, 3701, 3702, 3703, 3726], "q = (0, 0, 1/2)": [-4, -4, 16, 16, 30, 30, 44, 44, 52, 52, 57, 57, 64, 64, 72, 72, 75, 75, 81, 81, 94, 94, 103, 103, 110, 110, 118, 118, 129, 129, 134, 134, 142, 142, 146, 146, 150, 150, 158, 158, 165, 165, 177, 177, 185, 185, 192, 192, 196, 196, 204, 204, 209, 209, 217, 217, 223, 223, 228, 228, 234, 234, 238, 238, 248, 248, 255, 255, 263, 263, 272, 272, 277, 277, 285, 285, 291, 291, 299, 299, 310, 310, 322, 322, 329, 329, 344, 344, 366, 366, 391, 391, 410, 410, 426, 426, 442, 442, 474, 474, 483, 483, 486, 486, 489, 489, 498, 498, 502, 502, 505, 505, 540, 540, 555, 555, 567, 567, 590, 590, 592, 592, 607, 607, 632, 632, 662, 662, 675, 675, 687, 687, 709, 709, 710, 710, 759, 759, 765, 765, 806, 806, 855, 855, 894, 894, 931, 931, 979, 979, 987, 987, 1019, 1019, 1022, 1022, 1054, 1054, 1060, 1060, 1076, 1076, 1082, 1082, 1123, 1123, 1133, 1133, 1139, 1139, 1147, 1147, 1254, 1254, 1256, 1256, 1262, 1262, 1263, 1263, 1370, 1370, 1373, 1373, 1443, 1443, 1446, 1446, 1521, 1521, 1530, 1530, 1555, 1555, 1556, 1556, 1639, 1639, 1641, 1641, 1672, 1672, 1683, 1683, 1694, 1694, 1700, 1700, 3196, 3196, 3197, 3197, 3211, 3211, 3215, 3215, 3219, 3219, 3219, 3219, 3230, 3230, 3233, 3233, 3592, 3592, 3598, 3598, 3617, 3617, 3630, 3630, 3675, 3675, 3679, 3679, 3702, 3702, 3721, 3721], "q = (1/2, 1/2, 0)": [13, 28, 28, 31, 33, 35, 45, 52, 53, 53, 57, 59, 64, 68, 68, 72, 75, 75, 78, 85, 88, 92, 104, 105, 109, 116, 121, 124, 125, 127, 130, 135, 136, 140, 142, 142, 142, 150, 153, 153, 155, 166, 182, 182, 183, 186, 188, 193, 197, 198, 200, 204, 204, 210, 211, 212, 214, 225, 226, 227, 230, 230, 234, 235, 238, 242, 257, 261, 270, 272, 276, 277, 280, 281, 281, 282, 290, 293, 300, 304, 311, 312, 321, 322, 327, 327, 343, 349, 356, 372, 387, 387, 407, 408, 431, 433, 438, 442, 475, 481, 483, 483, 486, 489, 490, 491, 492, 493, 495, 503, 509, 512, 536, 544, 553, 562, 569, 583, 586, 591, 591, 600, 611, 618, 619, 622, 653, 654, 672, 680, 684, 689, 708, 710, 710, 710, 759, 760, 764, 766, 805, 809, 854, 855, 893, 894, 928, 933, 977, 981, 986, 987, 1018, 1020, 1022, 1023, 1053, 1055, 1060, 1060, 1074, 1078, 1080, 1083, 1123, 1124, 1133, 1134, 1138, 1143, 1143, 1148, 1253, 1256, 1256, 1257, 1262, 1262, 1262, 1265, 1370, 1370, 1373, 1373, 1442, 1444, 1445, 1447, 1521, 1522, 1529, 1531, 1554, 1555, 1556, 1556, 1639, 1639, 1640, 1640, 1673, 1673, 1682, 1684, 1692, 1697, 1698, 1702, 3196, 3196, 3197, 3197, 3211, 3211, 3215, 3215, 3219, 3219, 3219, 3219, 3230, 3231, 3233, 3233, 3591, 3593, 3598, 3602, 3620, 3621, 3626, 3627, 3674, 3676, 3677, 3688, 3702, 3703, 3708, 3719], "q = (1/2, 1/2, 1/2)": [18, 18, 26, 26, 32, 32, 44, 44, 58, 58, 61, 61, 62, 62, 67, 67, 72, 72, 81, 81, 86, 86, 89, 89, 113, 113, 116, 116, 130, 130, 132, 132, 140, 140, 140, 140, 146, 146, 165, 165, 171, 171, 181, 181, 186, 186, 192, 192, 205, 205, 208, 208, 212, 212, 216, 216, 218, 218, 221, 221, 228, 228, 234, 234, 239, 239, 244, 244, 259, 259, 272, 272, 281, 281, 286, 286, 298, 298, 302, 302, 309, 309, 323, 323, 329, 329, 346, 346, 364, 364, 392, 392, 403, 403, 431, 431, 441, 441, 477, 477, 482, 482, 487, 487, 492, 492, 495, 495, 500, 500, 504, 504, 540, 540, 561, 561, 567, 567, 587, 587, 596, 596, 613, 613, 623, 623, 661, 661, 677, 677, 688, 688, 708, 708, 710, 710, 759, 759, 765, 765, 807, 807, 855, 855, 893, 893, 930, 930, 979, 979, 987, 987, 1019, 1019, 1023, 1023, 1054, 1054, 1059, 1059, 1078, 1078, 1081, 1081, 1123, 1123, 1134, 1134, 1140, 1140, 1146, 1146, 1255, 1255, 1258, 1258, 1260, 1260, 1264, 1264, 1370, 1370, 1373, 1373, 1442, 1442, 1446, 1446, 1521, 1521, 1530, 1530, 1555, 1555, 1556, 1556, 1640, 1640, 1640, 1640, 1672, 1672, 1683, 1683, 1693, 1693, 1701, 1701, 3196, 3196, 3197, 3197, 3211, 3211, 3215, 3215, 3219, 3219, 3219, 3219, 3230, 3230, 3233, 3233, 3592, 3592, 3599, 3599, 3621, 3621, 3626, 3626, 3674, 3674, 3681, 3681, 3705, 3705, 3713, 3713], "q = (1/2, 0, 1/2)": [20, 20, 30, 30, 44, 44, 45, 45, 50, 50, 55, 55, 66, 66, 70, 70, 76, 76, 82, 82, 92, 92, 103, 103, 111, 111, 124, 124, 126, 126, 131, 131, 134, 134, 143, 143, 147, 147, 152, 152, 169, 169, 179, 179, 184, 184, 187, 187, 196, 196, 205, 205, 208, 208, 213, 213, 216, 216, 226, 226, 230, 230, 236, 236, 240, 240, 259, 259, 270, 270, 276, 276, 279, 279, 284, 284, 291, 291, 301, 301, 309, 309, 323, 323, 329, 329, 345, 345, 365, 365, 392, 392, 405, 405, 429, 429, 442, 442, 473, 473, 486, 486, 488, 488, 491, 491, 495, 495, 500, 500, 505, 505, 540, 540, 555, 555, 584, 584, 590, 590, 593, 593, 606, 606, 622, 622, 657, 657, 676, 676, 688, 688, 709, 709, 710, 710, 759, 759, 765, 765, 807, 807, 855, 855, 893, 893, 930, 930, 979, 979, 987, 987, 1019, 1019, 1023, 1023, 1054, 1054, 1060, 1060, 1076, 1076, 1082, 1082, 1123, 1123, 1133, 1133, 1139, 1139, 1147, 1147, 1254, 1254, 1257, 1257, 1262, 1262, 1263, 1263, 1370, 1370, 1373, 1373, 1443, 1443, 1446, 1446, 1521, 1521, 1530, 1530, 1555, 1555, 1556, 1556, 1639, 1639, 1640, 1640, 1673, 1673, 1683, 1683, 1694, 1694, 1701, 1701, 3196, 3196, 3197, 3197, 3211, 3211, 3215, 3215, 3219, 3219, 3219, 3219, 3230, 3230, 3233, 3233, 3592, 3592, 3599, 3599, 3618, 3618, 3630, 3630, 3675, 3675, 3679, 3679, 3702, 3702, 3717, 3717]}, "dispersion_cm-1": {"(ζ, 0, 0)": {"ζ = 0": [-36, -13, 0, 0, 0, 31, 42, 42, 44, 47, 49, 58, 60, 62, 65, 66, 67, "…", 3681, 3701, 3702, 3703, 3727], "ζ = 1/4*": [-26, -15, 17, 27, 35, 39, 43, 45, 46, 50, 52, 59, 59, 61, 63, "…", 3680, 3701, 3702, 3703, 3727], "ζ = 1/2": [-12, -10, 24, 37, 40, 42, 45, 46, 48, 53, 53, 56, 61, 63, 66, "…", 3680, 3701, 3702, 3703, 3726]}, "(0, ζ, 0)": {"ζ = 0": [-36, -13, 0, 0, 0, 31, 41, 42, 44, 46, 49, 58, 60, 62, 65, 67, 67, "…", 3692, 3701, 3702, 3703, 3730], "ζ = 1/4*": [-33, -19, 19, 26, 35, 39, 40, 46, 47, 50, 50, 57, 60, 64, 65, "…", 3692, 3702, 3702, 3706, 3727], "ζ = 1/2": [-25, -21, 20, 27, 35, 40, 48, 50, 53, 54, 56, 58, 61, 66, 66, "…", 3691, 3702, 3702, 3709, 3724]}, "(0, 0, ζ)": {"ζ = 0": [-36, -13, 0, 0, 0, 31, 41, 42, 44, 47, 49, 58, 61, 62, 65, 66, 67, "…", 3680, 3701, 3703, 3716, 3727], "ζ = 1/4*": [-31, -10, 13, 27, 30, 34, 36, 38, 49, 54, 55, 57, 60, 62, 65, "…", 3680, 3702, 3702, 3717, 3726], "ζ = 1/2": [-4, -4, 15, 15, 30, 30, 44, 44, 52, 52, 57, 57, 64, 64, 72, 72, 75, 75, 81, 81, 94, 94, 103, 103, 110, 110, 118, 118, 129, 129, "…", 3630, 3630, 3675, 3675, 3679, 3679, 3702, 3702, 3721, 3721]}}, "density_of_states": {"bin_width_cm-1": 200, "percent_of_modes": [20, 18, 12, 8, 5, 8, 5, 5, 5, 0, 0, 0, 0, 0, 0, 2, 5, 1, 5], "percent_imaginary": 0.4}, "mean_frequency_cm-1": null, "zero_point_energy_meV_per_atom": null, "vibrational_entropy_J_per_K_mol_atoms": null, "isochoric_heat_capacity_J_per_K_mol_atoms": null}, "ground_state": {"method": "r²SCAN+rVV10", "program": "our DFT code", "energy_above_hull_meV_per_atom": 207, "magnetic_order": "antiferromagnetic", "kind_of_order_is_decided_in_this_method": false}, "notes_on_the_results": {"notes": ["There are imaginary modes at 5 of the 8 wavevectors that were calculated. The lowest calculated mode is 36i cm⁻¹ at Γ. It has 70% of its kinetic energy on F and 11% on O. F moves furthest. So the crystal would distort at 0 K, unless zero-point motion prevents it. Heat can make such a structure stable, which harmonic phonons can't show.", "The sums over the modes don't count as values, since they need every mode to be real. With every imaginary mode, which is 0.4% of all, taken as a real one of the same size, the sums over the zone give a mean frequency of 1003 cm⁻¹, a zero-point energy of 186.6 meV per atom, and at 298 K an entropy of 14.6 and a heat capacity of 12.3 J/(K·mol of atoms). The lowest gap in the spectrum runs from 374 to 382 cm⁻¹.", "The forces are those of its calculated antiferromagnetic order at 0 K.", "The remaining notes are on the crystal's structure and ground state.", "The crystal's relaxation began in space group P4/nbm with 80 atoms in the primitive cell, and didn't keep that symmetry.", "The magnetic order is undecided, since the lowest states are too close to rank with confidence."]}, "run_times": {"this_property": ["Our DFT code, r²SCAN+rVV10 single point, 549 runs (spin-polarised): from 3.0 min (80 atoms, 96 k-points) to 17 min (160 atoms, 48 k-points) on 16 vCPUs, summing to 74 h.", "Our DFT code, PBEsol+U single point, 3 runs (spin-polarised): from 56 s (160 atoms, 8 k-points) to 87 s (80 atoms, 54 k-points) on 16 vCPUs (AMD EPYC), summing to 3.3 min.", "Our DFT code, PBEsol+U search for the lowest filling of the orbitals (160 atoms, 2 k-points, spin-polarised, light settings): 7.4 min on 16 vCPUs (AMD EPYC).", "Our DFT code, PBEsol+U relaxation, 2 runs (160 atoms, spin-polarised): 5.3 min (30 k-points, 2 steps) and 9.4 min (8 k-points, 17 steps) on 16 vCPUs (AMD EPYC).", "Our DFT code, PBEsol+U single point with band energies, 2 runs (80 atoms, 54 k-points, spin-polarised): 2.2 min (bands at 46 k-points) and 3.0 min (bands at 82 k-points) on 16 vCPUs (AMD EPYC).", "Our DFT code, PBEsol+U DFPT permittivity and Born charges with their ground state (80 atoms, 36 k-points, 4×4×4 k-mesh for the field's response in a reduced basis, spin-polarised): 17 min on 32 vCPUs (AMD EPYC).", "phonopy, phonon spectrum and thermal properties from given force constants (80 atoms): 38 s on 4 vCPUs (AMD EPYC).", "phonopy, phonon density of states from given force constants (80 atoms): 7 s on 4 vCPUs (AMD EPYC).", "phonopy, phonon dispersion from given force constants (80 atoms): 4 s on 4 vCPUs (AMD EPYC).", "Together these used 1209 vCPU-hours."]}}